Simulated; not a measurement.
{"formula": "LiWP2O7", "space_group": "P2_1", "property": "band gap", "method": {"name": "HSE06, without phonons or spin–orbit coupling", "program": "dft", "known_error": "In our one test on a magnet of a 4d or 5d metal HSE06's gap was about 2 eV wider than the measured one, and in 44 magnetic insulators of 3d metals it missed by 0.7 eV on average."}, "notes": ["The least direct gap is taken within one spin.", "HSE06's band edges were sought on its k-mesh, at points where the ground state's bands lie at or near their edges, and where its own levels pointed to a narrower gap. So a place that symmetry doesn't fix is usually taken from those bands, and is only rough.", "Excitations within a partly filled d shell can absorb light far below this gap.", "Spin–orbit coupling, which is left out, may change this gap.", "An atomic sphere holds only a third to three quarters of a 4d or 5d ion's spin.", "Coordinates of k are in the reciprocal axes of the conventional cell.", "The remaining notes are on the crystal's structure and ground state.", "The gap in r²SCAN+U may be too narrow, but a U on Mo or W can also open a gap in a crystal that is really a metal.", "The magnetic orders were compared without spin–orbit coupling, which is strong on W, and can change which is lowest.", "r²SCAN+U can choose the wrong magnetic order, or give one to a crystal that really has none."], "caution": "Some of these results are doubtful; see the notes after them.", "structure": {"cell": {"a": 4.905, "b": 8.5, "c": 7.057, "beta": 108.72}, "sites": [["Li", "2a", 0.1862, 0, 0.1676], ["W", "2a", 0.2094, 0.3543, 0.2246], ["P", "2a", 0.2096, 0.0683, 0.5798], ["P", "2a", 0.4045, 0.6766, 0.0346], ["O", "2a", 0.0544, 0.5382, 0.3607], ["O", "2a", 0.1389, 0.1505, 0.3787], ["O", "2a", 0.2093, 0.8204, 0.9956], ["O", "2a", 0.2353, 0.5235, 0.01], ["O", "2a", 0.3832, 0.9202, 0.5816], ["O", "2a", 0.3929, 0.1733, 0.0892], ["O", "2a", 0.4074, 0.1947, 0.7356]], "relaxed_in": "r²SCAN+U (U = 3 eV on W)", "starting_structure": "a calculated one from the Alexandria database"}, "values": {"band_gap_eV": 3.39, "gap_type": "between opposite spins", "valence_top_at": "near k = (0.28, 0.04, −0.39)", "conduction_bottom_at": "zone-boundary point k = (0.5, 0, 0)", "least_direct_gap_eV": 3.7, "least_direct_gap_at": "Γ", "band_gap_with_spin_orbit_eV": null, "sizes_of_the_largest_moments_within_atomic_spheres_μB": {"W": 1.5}}, "ground_state": {"method": "r²SCAN+U", "program": "dft", "energy_above_hull_meV_per_atom": 6, "band_gap_eV": 3.76, "band_gap_with_spin_orbit_eV": 3.72, "magnetic_order": "ferromagnetic", "kind_of_order_is_decided_in_this_method": false}, "notes_on_the_results": {"notes": ["The valence top is in the majority spin, and the conduction bottom in the other.", "HSE06 can hold up moments and open a false gap in a compound of a 4d or 5d metal that is really a metal, as many ruthenates and molybdates are.", "HSE06 with spin–orbit coupling isn't set up here for magnets. The change that the coupling makes in r²SCAN+U would leave a gap of 3.35 eV, but what it does to this partly filled shell there needn't hold in HSE06.", "The remaining notes are on the crystal's structure and ground state.", "The lowest calculated mixture of competing phases rests on the fitted energy of W, with which that metal's compounds are usually off by 0.1 eV for each of its atoms, and seldom by over 0.3. Alloys and other metal-rich compounds of W are left out in r²SCAN+U, and one of them might lower the mixture.", "The magnetic order is undecided, since the lowest states are too close to rank with confidence.", "The gap depends on the order: in r²SCAN+U and on the same k-points, another state, with opposed spins and no net moment, has a gap that is 0.20 eV wider."]}, "run_times": {"this_property": ["HSE06 single point with band energies (22 atoms, 24 k-points, bands at 5 k-points, spin-polarised): 80 s on 16 vCPUs (Intel Xeon).", "PBEsol+U single point (22 atoms, 12 k-points, spin-polarised): 14 s on 4 vCPUs (Intel Xeon).", "HSE06 single point (22 atoms, 24 k-points, spin-polarised): 39 s on 16 vCPUs (Intel Xeon).", "Together these used 33 vCPU-minutes."]}}